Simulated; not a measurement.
{"formula": "SrCaSn2", "space_group": "Pmc2_1", "property": "Bader charges", "method": {"name": "r²SCAN, with Bader's analysis of the density", "program": "our DFT code", "known_error": "In our tests on over 100 crystals, our DFT code's and VASP's mean charges of an element differed by 0.01 e in the median, and by about 0.3 e at most, in perchlorates, where our DFT code's match a calculation with all the electrons."}, "notes": ["A Bader charge is not an oxidation state: in a salt it's usually smaller, and in an alloy it also counts how the atoms share the space.", "Our own script averages the atoms' charges, and gives any maximum of the density on a bond between two like atoms of a non-metal or metalloid to those atoms.", "Electrons between the atoms, as in an electride, count as an atom's unless the density has a maximum there.", "The values leave out spin–orbit coupling."], "values": {"mean_charges_e": {"Sr": 1.32, "Ca": 1.37, "Sn": -1.34}, "mean_basin_volumes_Å3": {"Sr": 21.9, "Ca": 17.2, "Sn": 45.8}}, "structure": {"cell": {"a": 4.449, "b": 6.368, "c": 9.236}, "sites": [["Sr", "2a", 0, 0.1281, 0], ["Ca", "2b", 0.5, 0.3716, 0.3599], ["Sn", "2a", 0, 0.3875, 0.6331], ["Sn", "2b", 0.5, 0.124, 0.726]], "relaxed_in": "r²SCAN", "starting_structure": "a calculated one from the Alexandria database"}, "ground_state": {"method": "r²SCAN", "program": "our DFT code", "energy_above_hull_meV_per_atom": 31, "magnetic_order": "none"}, "run_times": {"this_property": ["Our DFT code, r²SCAN single point with Bader charges (8 atoms, 336 k-points): 42 s on 4 vCPUs (AMD EPYC)."]}}